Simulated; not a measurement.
{"molecule": "BMe(PH3)", "what": "The cross section and rate for the ionisation of methyl(phosphine)boron by electrons, with its polarisability, in the gas", "formula": "CH6BP", "ligands": {"Me": "methyl", "PH3": "phosphine"}, "about": "Each species is calculated as one molecule in vacuum, in its lowest form found. Molecules are chosen to fill series, and some have never been made.", "series": ["The ions of MMe(PH3), in the gas", "The ions of B(PH3)X, in the gas", "The ions of BMeL (L neutral), in the gas", "The ions of BMeₙ(PH3), in the gas"], "method": {"structure": "The lowest form found of the neutral, a triplet, from starts that the learned potential OrbMol-v2 proposed. It was relaxed in ωB97X-D3(BJ), in PySCF.", "cross_section": "The binary-encounter-Bethe (BEB) model of Kim and Rudd (Phys. Rev. A 50, 3954), a formula with no fitted constant, on the binding and kinetic energies of Hartree–Fock orbitals from PySCF 2.15.1. Those are in def2-TZVP. The level with the largest share (100%) of the orbital that ωB97X-D3(BJ)'s ion lacks is moved to ωB97M-V's vertical ionisation energy, as is any that lies above that, and the others keep Hartree–Fock's energies, which are often too deep. The rates depend strongly on those levels, so they're rougher than the peak. It's the total over all the ions that a collision gives, but leaves out excitation followed by autoionisation. Orbitals of like energies are listed together. Atoms beyond Ne have that basis uncontracted, and SBKJC core potentials, after Huo and Kim (Chem. Phys. Lett. 319, 576). Ionisation from those cores is left out.", "on_G₀W₀'s_levels": "The same sum, on ωB97X-D3(BJ)'s orbitals in that basis, with their binding energies from PySCF's G₀W₀ (density-fitted, by analytic continuation), and with no level moved. Each estimates a band of the photoelectron spectrum, without spin–orbit coupling, though beyond about 20 eV a real band often breaks up into satellites. Levels that DFT puts deeper than 40 eV only keep DFT's energies, and are marked so. A level's make-up is Löwdin's, in the free atoms' orbitals. Each spin has levels of its own, which only roughly stand for the ion's multiplets.", "dipole_and_polarisability": "ωB97M-V without its VV10 term, in PySCF, with all electrons in x2c-TZVPPall and diffuse functions. The polarisability is the electronic part alone, from the dipole in small static fields."}, "checks_against_measurements": ["On 13 measured peak cross sections of main-group molecules (etchants, CO2 and halides of Si, Ga, Ge and Sn), BEB on Hartree–Fock's levels is off by a mean of 1.54 Å² (20.6%), and it misses the limits that were set beforehand (20% in values, 50% in their differences, and 85% of those with the right sign). Its mean signed error is -9.8%, and its largest is 3.71 Å². Its differences between related molecules are 38% off, and 10 of the 11 that are clearly not zero have the right sign. On those 13, BEB on G₀W₀'s levels is off by 22.7%, and misses the limits too. On 7 more (alcohols, oxides of nitrogen and C2H2), which are too few to judge, the two are off by 12.5% and 20.6%, or 16.1% and 19.5% with a rough value for SiMe4.", "The rates, and the cross sections away from the peak, aren't checked.", "On 240 measured photoelectron bands up to 20 eV, of 50 small closed-shell molecules with no metal (matched in order), G₀W₀ is off by a mean of 0.24 eV (1.6%) and at most 1.0 eV, which passes the limit of 3% that was set beforehand. On 58 measured first bands of closed shells, many with heavy atoms, G₀W₀ is off by a mean of 0.15 eV (1.3%) and at most 0.5 eV, which passes the limit of 3% that was set beforehand. Radicals' aren't checked.", "On 16 measured polarisabilities (of hydrides, halides, three metallocenes and OsO4), ωB97M-V is off by a mean of 0.31 Å³ (3.6%), which passes the limit of 6% that was set beforehand, as do its trends. It had no case like this one, so this counts as unchecked."], "doubts": ["Some of these results are doubtful; see the notes after them."], "vertical_ionisation_energy_eV": {"ωB97M-V": 6.63, "PBE0-D3(BJ)": 6.78, "r²SCAN-D4": 6.85, "B2GP-PLYP-D3(BJ)": 6.6, "CCSD(T)": 6.7}, "Hartree–Fock_orbitals_[binding_eV,kinetic_eV,electrons]": [[7.1, 20.0, 1, "moved to the ionisation energy"], [7.9, 21.7, 1], [12.6, 28.3, 1], [13.0, 28.2, 1], [14.2, 25.5, 2], [14.6, 24.6, 2], [14.9, 16.7, 1], [15.3, 16.7, 1], [15.6, 23.9, 1], [15.8, 16.6, 2], [17.9, 23.7, 1], [24.4, 13.4, 1], [24.7, 20.9, 1], [25.1, 30.9, 1], [25.6, 23.1, 1], [205.7, 296.7, 2], [304.4, 435.9, 2]], "BEB_cross_section_Å²": {"8 eV": 0.338, "10 eV": 1.08, "12 eV": 1.7, "15 eV": 2.64, "20 eV": 4.98, "30 eV": 8.05, "50 eV": 10.2, "70 eV": 10.3, "100 eV": 9.66, "200 eV": 7.25, "500 eV": 4.08, "1000 eV": 2.43}, "its_peak": {"eV": 62, "Å²": 10.4}, "BEB_rate_coefficient_for_Maxwellian_electrons_m³_per_s": {"kT = 2 eV": {"value": 1.1e-15, "with_the_methods'_highest_and_lowest_ionisation_energies": [1e-15, 1.1e-15]}, "kT = 3 eV": {"value": 5.2e-15, "with_the_methods'_highest_and_lowest_ionisation_energies": [4.8e-15, 5.2e-15]}, "kT = 5 eV": {"value": 2.2e-14, "with_the_methods'_highest_and_lowest_ionisation_energies": [2.1e-14, 2.2e-14]}, "kT = 10 eV": {"value": 8.8e-14, "with_the_methods'_highest_and_lowest_ionisation_energies": [8.6e-14, 8.9e-14]}}, "on_G₀W₀'s_levels": {"G₀W₀_levels_[binding_eV,kinetic_eV,electrons,make-up]": [[6.8, 20.8, 1, "63% B 2p, 24% H 1s"], [7.4, 22.2, 1, "60% B 2p"], [11.9, 28.8, 1, "46% C 2p, 20% B 2p"], [12.3, 28.9, 1, "46% C 2p"], [13.6, 25.7, 2, "56% C 2p, 36% H 1s"], [13.9, 25.3, 2, "55% C 2p, 36% H 1s"], [14.2, 16.7, 1, "46% H 1s, 45% P 3p"], [14.6, 16.5, 2, "46% H 1s, 46% P 3p"], [14.7, 24.3, 1, "40% P 3p, 22% B 2s"], [14.9, 16.8, 1, "45% H 1s, 45% P 3p"], [15.9, 24.2, 1, "40% P 3p, 26% B 2s"], [22.0, 27.9, 2, "36% C 2s, 33% H 1s"], [22.3, 17.0, 2, "40% P 3s, 30% H 1s"], [185.7, 296.3, 2, "99% B 1s", "DFT's"], [278.6, 435.5, 2, "99% C 1s", "DFT's"]], "BEB_cross_section_Å²": {"8 eV": 0.358, "10 eV": 1.12, "12 eV": 1.75, "15 eV": 2.94, "20 eV": 5.6, "30 eV": 8.97, "50 eV": 11.1, "70 eV": 11.2, "100 eV": 10.5, "200 eV": 7.8, "500 eV": 4.37, "1000 eV": 2.6}, "its_peak": {"eV": 60, "Å²": 11.3}, "BEB_rate_coefficient_for_Maxwellian_electrons_m³_per_s": {"kT = 2 eV": 1.2e-15, "kT = 3 eV": 5.5e-15, "kT = 5 eV": 2.4e-14, "kT = 10 eV": 9.8e-14}, "agreement": "Its first level, at 6.84 eV, is 3% above ωB97M-V's vertical ionisation energy. Its peak is 9% above that on Hartree–Fock's levels, and its rate at kT = 3 eV is 7% above theirs."}, "in_ωB97M-V": {"dipole_moment_D": 2.25, "mean_polarisability_Å³": 9.87}, "atoms_in_ωB97X-D3(BJ)_Å": "B 0.000 0.000 0.000; C -0.206 -0.460 1.485; H -1.226 -0.264 1.839; H -0.032 -1.534 1.598; H 0.480 0.048 2.173; P -0.085 1.516 -0.970; H -1.298 2.255 -1.113; H 0.224 1.304 -2.322; H 0.761 2.634 -0.702", "notes_on_the_results": {"doubts": ["The singlet of BMe(PH3) lies too close to its triplet to be sure of its spin."]}, "run_times": ["ωB97X-D3(BJ) relaxations of a neutral species, with its vibrations, and its single points in four functionals and with spin–orbit coupling, and its ions at that structure, its Hartree–Fock orbitals and its dipole in small fields, in PySCF (9 atoms): 372 s on 4 vCPUs (AMD EPYC).", "ωB97X-D3(BJ) single points of a neutral and its cation, with the neutral's Hartree–Fock orbitals and G0W0 levels, in PySCF (9 atoms): 42 s on 4 vCPUs (AMD EPYC)."]}